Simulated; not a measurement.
{"formula": "NaScP2O7", "space_group": "P2_1/c", "property": "spin–orbit splittings at the band edges", "method": {"name": "r²SCAN with spin–orbit coupling", "program": "dft", "known_error": "In our tests on 11 semiconductors with no atom heavier than tellurium, r²SCAN's split-off energies were typically 5% under the measured ones (in Carrier and Wei, arXiv:cond-mat/0403409), while its gaps are usually too narrow, and its spin splittings have had only one test against measurement (Sakano et al., arXiv:1205.3005)."}, "notes": ["The bands, and so the gap, were made self-consistent with spin–orbit coupling, with no atom moved.", "The crystal has an inversion, which with time reversal keeps every level twofold, so no band's spins are split.", "Coordinates of k are in the reciprocal axes of the conventional cell.", "The remaining notes are on the crystal's structure and ground state.", "The gap in r²SCAN is typically 20 to 30% too narrow, by our tests."], "values": {"r²SCAN_gap_without_the_coupling_eV": 5.63, "r²SCAN_gap_with_the_coupling_eV": 5.63, "valence_top_at": "Γ", "conduction_bottom_at": "near k = (0, 0.17, 0)", "valence_spin_splitting_meV": 0, "valence_spin_splitting_coefficient_α_eV_Å": 0, "conduction_spin_splitting_meV": 0, "conduction_spin_splitting_coefficient_α_eV_Å": 0}, "structure": {"cell": {"a": 8.863, "b": 5.292, "c": 13.38, "beta": 115.68}, "sites": [["Na", "4e", 0.0472, 0.23, 0.1912], ["Sc", "4e", 0.239, 0.2382, 0.9723], ["P", "4e", 0.1804, 0.7225, 0.1166], ["P", "4e", 0.3318, 0.7454, 0.3525], ["O", "4e", 0.0244, 0.7239, 0.6342], ["O", "4e", 0.1879, 0.0546, 0.5885], ["O", "4e", 0.2008, 0.5996, 0.5355], ["O", "4e", 0.2258, 0.5399, 0.865], ["O", "4e", 0.2459, 0.0079, 0.8456], ["O", "4e", 0.3354, 0.7178, 0.7341], ["O", "4e", 0.4885, 0.2448, 0.5633]], "relaxed_in": "r²SCAN", "starting_structure": "a measured one from the Crystallography Open Database"}, "ground_state": {"method": "r²SCAN", "program": "dft", "energy_above_hull_meV_per_atom": 0, "magnetic_order": "none"}, "notes_on_the_results": {"notes": ["Without the coupling, neither edge is a threefold level that lies clear of the other bands, so no split-off energy is given."]}, "run_times": {"this_property": ["r²SCAN+SOC single point with band energies (44 atoms, 18 k-points, with a search for the band edges over many further k-points): 36 s on 16 vCPUs (AMD EPYC)."]}}